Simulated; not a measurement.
{"property": "capture of carriers at a defect's level", "host": "monoclinic HfO₂", "formula": "HfO2", "space_group": "P2_1/c", "defect": "Mg on a site of Hf next to Zr on a site of Hf", "symbol": "Mg_Hf–Zr_Hf", "level": "(0/-1)", "series": ["Capture at the levels of Mg_Hf–Zr_Hf in monoclinic HfO₂", "Capture at the (0/-1) level of Mg_Hf in monoclinic HfO₂, alone and with a neighbouring defect", "Capture at the (0/-1) level of Zr_Hf in monoclinic HfO₂, alone and with a neighbouring defect"], "method": "Every value is calculated by DFT, and not measured, in our plane-wave PAW DFT code. Each is under its method's name: the screened hybrid HSE06; DD-r²SCAN, which is r²SCAN with a share of 1/ε∞ = 0.22 of unscreened exact exchange; the middle-range hybrid HISS; or plain r²SCAN, whose gap is too narrow. The cell has 144 sites, on r²SCAN's lattice, with one mean-value k-point and smooth cutoffs centred on 510 eV (HSE06 and HISS) and 540 eV (DD-r²SCAN and r²SCAN). Each charge's start came from a search of many sites, shapes and spins in r²SCAN and HSE06, on an earlier build. HSE06 relaxed those starts. To find two states that a downhill path joins, one charge's structure is then given the other charge and relaxed. Each method relaxed both states at those spins, and followed each along the line through the minima, with closed shells kept unpolarised. Lower electronic states were searched for at both minima's structures, and not at the other points. The points take a looser SCF tolerance than the default, which moved a test's energy by under 0.2 meV. Where the carrier leaves its orbital on the defect, the difference of the two curves is extended as a straight line. Levels have Kumagai and Oba's correction (Phys. Rev. B 89, 195205), and count from that method's own band edges. The ions beyond the cell are added, as a second vibration that a point charge displaces, to the relaxation energies, Huang–Rhys factors, light, barriers and cross-sections. Cross-sections follow Alkauskas, Yan and Van de Walle (Phys. Rev. B 90, 075202), on each method's anharmonic curves. All take HSE06's electron–phonon coupling with the bands within 26 meV of the edge, uncorrected for the cell's charge, and a point charge's Sommerfeld factor at HSE06's harmonic mean mass. That analysis is by our own code. There is no spin–orbit coupling, dispersion term, vibrational entropy or narrowing of the gap by vibrations.", "lab_check": {"result": "This kind missed most of the marks that were set before it was compared with measurements. Only its levels passed. The figures are HSE06's, mostly for Si, Ge and GaN, and no gate oxide or silicon nitride was checked.", "levels": "Passed in HSE06 and DD-r²SCAN, and missed in the other two. 55 of 57 were found, and missed by 0.13 eV on average (10% of the gap), and by up to 0.67. DD-r²SCAN's missed by 0.13, HISS's by 0.18 and r²SCAN's by 0.28. Differences within a host missed by 0.14 eV, which is 90% of their mean size, though those over 0.2 eV had the right sign in 93% of pairs. The only three in oxides (Ga₂O₃ and ZnO) were all about 0.4 eV too shallow (34 to 71% of their depth). HSE06's gaps of GaN and AlN are 8% too narrow, and the other hybrids' 5 to 16% too wide. Oxides' gaps may be further off.", "relaxation_energies": "Missed. 20 were too large by 0.17 eV on average (53% of the measured mean), as an offset and not a factor, and the other hybrids' were larger still. In GaN about 0.07 eV of that comes from how the measured ones are defined. Changes within a host were good to 28%, and those over 0.1 eV had the right sign in 96% of pairs. Ten phonon energies were 37% too low, largely as they leave out the ions beyond the cell.", "light": "Missed. All 16 energies were too low, by 0.45 eV on average (17%; DD-r²SCAN's missed by 12% and HISS's by 11%) and by up to 1.3 in ZnO, though changes over 0.2 eV within a host all had the right sign. Ten widths in GaN were within 11% on average, but their order was unreliable.", "cross_sections": "Missed badly. 30 of 44 got a value. The 16 that release under three times their relaxation energy were off by a median factor of 10, and by up to 10⁵. The other 14 were off by a median factor of about 6,000, and by up to 10¹⁰ or more, nearly all too low, as were all 7 at attractive centres.", "barriers": "Missed. The cross-sections' own had a value for only 11, which missed by 0.02 eV on average, or as much as their size. Of the 16 classical barriers on the curves, 8 were under 0.1 eV, and the rest were 0.12 to 2.3 eV. So a high barrier or a small cross-section here doesn't show that the real capture is slow."}, "known_error": "A random sample, of 69 levels of 25 defects, was repeated in HSE06 in a cell about twice as large, at one k-point. In gaps over 2 eV the levels moved by 0.3% of the gap on average, the relaxation energies by 1.5% of their mean and the barriers by 5% of theirs. In narrower gaps those were 1.3%, 7% and 27%, the last mostly in a few cases. Cross-sections typically moved under twofold, but at worst by over 10⁵ (in Ge). By the later, fuller set of those repeats, about one in nine distances between the minima, and one in seven Huang–Rhys factors, moved by 10% or more. Searching 26 crossings in all coordinates changed their barriers by about 20% of their mean, and lowered 5 by over 0.1 eV. In a small cell, VASP's HSE06 repeated 172 sums of the two relaxation energies to 0.3% of their mean in the wider gaps, and to 0.5% in the narrower. In one more it ended in another electronic state, and was 55% higher. A barrier that rests on an extended curve is rough. Searching 61 defects again, with three times the random moves, found a lower state at 7 of their 183 stable charges (4%).", "definitions": "Q is the mass-weighted distance along the straight line from the higher charge's minimum (x = 0) to the lower's (x = 1). A charge's relaxation energy is its energy at the other's structure above its own minimum. Its phonon energy is from the cell's curvature along Q about that minimum, and its Huang–Rhys factor counts the phonons in its relaxation. A barrier on the curves is the least classical energy at which the two states meet, with the carrier at its band's edge. Tunnelling or a crossing off the line can make a real activation energy far lower, and a repulsive centre's field adds to it. Marcus's is (released − λ)²/4λ, for the mean relaxation energy λ, where the two are within twofold. A capture is inverted if it releases more than the final charge's relaxation energy. Light's energies are vertical ones, between the level and that band's edge. They're given where they lie in the gap and both charges keep the carrier on the defect, and don't show that it glows. A width is at half height, for a Gaussian. It takes one vibration along the line for all those in the cell, and so is narrower than they would give wherever soft and stiff ones both take part. A cross-section is for direct capture by many phonons alone, into one final structure, and is the coefficient over √(3kT/m), with the density-of-states mass. It leaves out capture through excited or hydrogen-like states, other vibrations, Auger capture and light, so a real one can be far larger. The carrier is taken to be in its band, though many oxides trap holes by themselves. A host's atom between the sites, with an empty site beside it, has sometimes just swung aside by about 1 Å, with its bonds whole. A small v is a vacancy.", "notes_with_values_in_HSE06_unless_they_name_another_method": ["In this host HSE06 traps a hole with no defect, about 0.11 eV from its band's edge. So a defect binds one only by as much as its level is deeper than that.", "Some of these results are doubtful; see the notes after them."], "band_gap_eV": {"HSE06": 5.72, "DD-r²SCAN": 6.58, "HISS": 6.58, "r²SCAN": 4.59}, "level_above_valence_band_eV": {"HSE06": 1.64, "DD-r²SCAN": 1.8, "HISS": 2.11, "r²SCAN": 0.59}, "distance_between_the_minima_u½Å": {"HSE06": 5.6, "DD-r²SCAN": 5.57, "HISS": 5.58, "r²SCAN": 5.57}, "longest_move_of_an_atom_Å": {"HSE06": 0.8, "DD-r²SCAN": 0.79, "HISS": 0.81, "r²SCAN": 0.77}, "part_of_each_relaxation_energy_from_ions_beyond_the_cell_eV": 0.28, "states": [{"charge": 0, "net_spin_μB": 0, "structure_in_HSE06": "One Mg lies on a 7-fold site of Hf, with 7 O at 2.03 to 2.33 Å. One Zr lies on a 7-fold site of Hf, with 7 O at 2.04 to 2.27 Å. Those two atoms are 3.35 Å apart. Of the host's other atoms, these have drawn together: O–O from 2.79 to 1.46 Å. Of the host's other atoms, these have drawn apart: Hf–O from 2.14 to 3.00 Å.", "relaxation_is_a_rough_one_from_an_extended_curve_in": "DD-r²SCAN, HISS and r²SCAN", "relaxation_energy_eV": {"HSE06": 2.61, "DD-r²SCAN": 2.85, "HISS": 3.68, "r²SCAN": 1.65}, "phonon_energy_meV": {"HSE06": 86, "DD-r²SCAN": 86, "HISS": 94, "r²SCAN": 77}, "Huang_Rhys_factor": {"HSE06": 30.0, "DD-r²SCAN": 33.0, "HISS": 40.0, "r²SCAN": 21.0}}, {"charge": -1, "net_spin_μB": 1, "structure_in_HSE06": "One Mg lies on a 7-fold site of Hf, with 7 O at 2.01 to 2.54 Å. One Zr lies on a 7-fold site of Hf, with 7 O at 2.00 to 2.32 Å. Those two atoms are 3.16 Å apart.", "relaxation_energy_eV": {"HSE06": 4.1, "DD-r²SCAN": 4.41, "HISS": 4.57, "r²SCAN": 3.94}, "phonon_energy_meV": {"HSE06": 34, "DD-r²SCAN": 36, "HISS": 37, "r²SCAN": 32}, "Huang_Rhys_factor": {"HSE06": 110.0, "DD-r²SCAN": 120.0, "HISS": 120.0, "r²SCAN": 120.0}}], "electron_capture": {"reaction": "Mg_Hf–Zr_Hf(0) + e⁻ → Mg_Hf–Zr_Hf(-1)", "centre": "neutral", "energy_released_eV": {"HSE06": 4.08, "DD-r²SCAN": 4.78, "HISS": 4.47, "r²SCAN": 4.0}, "barrier_rests_on_an_extended_curve_in": "HSE06, DD-r²SCAN and HISS", "barrier_on_the_curves_eV": {"HSE06": 0.0, "DD-r²SCAN": "0.0 to 0.2, by where the extension begins", "HISS": 0.01, "r²SCAN": 0.0}, "Marcus's_barrier_eV": {"HSE06": 0.04, "DD-r²SCAN": 0.09, "HISS": 0.01}, "emitted_light_eV": {"DD-r²SCAN": 0.37, "r²SCAN": 0.06}, "no_cross_section": "No usable electron–phonon coupling was obtained."}, "hole_capture": {"reaction": "Mg_Hf–Zr_Hf(-1) + h⁺ → Mg_Hf–Zr_Hf(0)", "centre": "attractive", "energy_released_eV": {"HSE06": 1.64, "DD-r²SCAN": 1.8, "HISS": 2.11, "r²SCAN": 0.59}, "barrier_rests_on_an_extended_curve_in": "r²SCAN", "Marcus's_barrier_eV": {"HSE06": 0.22, "DD-r²SCAN": 0.23, "HISS": 0.25}, "absorbed_light_that_frees_the_carrier_eV": {"DD-r²SCAN": 6.21, "r²SCAN": 4.52}, "doubts_on_the_cross_section": "The coupling was taken at a minimum beyond the stretch over which the curves follow one orbital, so it may be another orbital's. An attractive centre often captures much faster through its hydrogen-like states.", "direct_multiphonon_cross_section_at_300_K_cm²": {"HSE06": 1.3e-21, "DD-r²SCAN": 1.4e-21, "HISS": 2.1e-23, "r²SCAN": 3.6e-22}, "its_range_among_the_hybrids_in_decades": 1.8, "in_HSE06": {"coupling_eV_per_u½Å": 0.042, "coupling_taken_at": "Mg_Hf–Zr_Hf(0)", "Sommerfeld_factor_at_300_K": 15.0, "coefficient_at_300_K_cm³_per_s": 8.5e-15, "cross_section_cm²": {"150 K": "under 1e-24", "450 K": 5.7e-19}, "its_activation_energy_near_300_K_eV": 0.47}}, "agreement_between_methods": {"the_level_lies": {"in the gap's lower half": "HSE06, DD-r²SCAN, HISS and r²SCAN"}, "the_lower_barrier_on_the_curves_is": {"the electron's": "HSE06, HISS and r²SCAN"}, "the_electron's_capture_is": {"not inverted": "HSE06 and HISS", "inverted": "DD-r²SCAN and r²SCAN"}, "the_hole's_capture_is": {"not inverted": "HSE06, DD-r²SCAN, HISS and r²SCAN"}, "range_of_λ_among_the_hybrids_as_percent_of_its_mean": 21}, "atoms_in_HSE06": {"orbital_that_takes_the_carrier": "By Löwdin's projections at x = 0.43 and one k-point, which can make like atoms differ, it has 45% on O4 (mostly p) and 35% on O8 (mostly p), and 3% on the half of the atoms that is furthest from the defect.", "bonds_and_near_distances_that_change_most_Å_from_0_to_-1": ["O8–O4 1.456 → 2.753", "Hf2–O4 3.001 → 2.231", "O8–Zr1 2.217 → 2.001", "O12–Mg1 2.332 → 2.541", "Hf1–O8 2.197 → 1.988", "O8–Mg1 2.271 → 2.128"], "columns": "atom | place at x = 0, in Å from the defect's middle | move to x = 1, in Å | moments at x = 0 and 1, in μB | Bader charges likewise", "nearest_atoms": ["Mg1 | -1.29 0.12 -1.06 | 0.06 0.06 0.14 | 0.00 0.01 | 1.77 1.77", "Zr1 | 1.29 -0.12 1.06 | -0.10 0.05 0.03 | 0.00 0.00 | 2.71 2.72", "O1 | -1.92 -1.17 -2.50 | 0.01 0.04 0.02 | 0.00 0.00 | -1.44 -1.44", "O2 | 0.00 -1.46 1.89 | 0.06 -0.13 -0.03 | 0.00 0.00 | -1.36 -1.36", "O3 | 0.50 -0.80 -0.70 | 0.04 0.06 -0.06 | 0.00 0.02 | -1.38 -1.38", "O4 | -0.09 1.80 -0.96 | 0.07 -0.03 -0.80 | 0.00 0.81 | -0.77 -0.85", "O5 | 2.85 -1.20 0.16 | 0.00 0.00 -0.01 | 0.00 0.00 | -1.39 -1.41", "O6 | -2.35 -1.23 0.18 | -0.01 -0.02 0.00 | 0.00 0.00 | -1.44 -1.43", "O7 | 1.92 1.38 2.52 | -0.01 0.02 0.03 | 0.00 0.00 | -1.41 -1.41", "O8 | -0.18 1.42 0.44 | -0.28 -0.37 0.42 | 0.00 0.02 | -0.79 -1.36", "O9 | 2.38 -1.14 2.75 | -0.01 0.01 0.02 | 0.00 0.00 | -1.41 -1.41", "O10 | 2.43 1.47 -0.07 | -0.07 0.03 -0.01 | 0.00 0.00 | -1.39 -1.41", "O11 | -2.78 1.48 0.01 | -0.06 -0.01 -0.05 | 0.00 0.00 | -1.43 -1.44", "O12 | -2.27 1.44 -2.72 | -0.13 0.04 -0.05 | 0.00 0.00 | -1.42 -1.40", "O13 | -0.81 1.68 3.24 | -0.10 0.17 0.23 | 0.00 0.00 | -1.37 -1.36", "Hf1 | -1.70 2.56 1.53 | 0.05 -0.08 0.01 | 0.00 0.00 | 2.77 2.76", "Hf2 | -0.88 2.56 -3.76 | 0.04 -0.03 0.06 | 0.00 0.01 | 2.74 2.76", "O14 | 0.35 1.02 -4.31 | 0.03 -0.01 -0.02 | 0.00 0.04 | -1.37 -1.35", "Hf3 | 1.72 2.96 -1.38 | 0.04 0.02 -0.10 | 0.00 0.01 | 2.77 2.75"]}, "curves_in_HSE06": {"columns": "x | Q in u½Å | the cell's energy in eV above its own minimum, of Mg_Hf–Zr_Hf(0) | of Mg_Hf–Zr_Hf(-1). Brackets mark a point that the curve leaves out, as one charge's electrons are changing their state there or before it, and a dash one that wasn't obtained.", "points": ["-0.25 | -1.40 | 2.664 | –", "-0.20 | -1.11 | 1.449 | –", "-0.14 | -0.78 | 0.626 | –", "-0.10 | -0.56 | 0.287 | (4.519)", "0.00 | 0.00 | 0.000 | (3.815)", "0.14 | 0.80 | 0.336 | 2.446", "0.29 | 1.60 | 0.995 | 1.397", "0.43 | 2.40 | 1.661 | 0.809", "0.57 | 3.20 | 2.141 | 0.500", "0.71 | 4.00 | 2.323 | 0.300", "0.86 | 4.80 | (2.342) | 0.090", "1.00 | 5.60 | (2.325) | 0.000", "1.18 | 6.62 | (2.452) | 0.160", "1.35 | 7.56 | (2.836) | 0.617", "1.52 | 8.49 | (3.574) | 1.429", "1.68 | 9.40 | (4.750) | 2.646"]}, "host_crystal": {"primitive_cell_Å": ["5.1136 0.0000 -0.0068", "0.0000 5.1816 0.0000", "-0.8647 0.0000 5.2237"], "supercell_matrix": [[-1, 2, -1], [1, 2, 1], [2, -1, -1]], "nearest_image_Å": 12.4, "means_over_directions_in_r²SCAN": {"optical_permittivity": 4.55, "static_permittivity": 17.6, "mean_longitudinal_optical_phonon_meV": 83}, "masses_of_one_band_and_valley_in_HSE06": {"electron": {"density_of_states": 1.6, "harmonic_mean": 1.3}, "hole": {"density_of_states": 3.1, "harmonic_mean": 2.7}}}, "notes_on_the_results": {"notes_with_values_in_HSE06_unless_they_name_another_method": ["At the other charge's structure Mg_Hf–Zr_Hf(0) has a lower electronic state than the one whose values are given: by 0.83 eV in HSE06 (net spin 0 μB).", "Mg_Hf–Zr_Hf(-1) is never the lowest charge (a negative U), by at least 0.30 eV: 0 and -2 are equal at 1.32 eV from the valence band's edge.", "In HSE06 the relaxation energy of Mg_Hf–Zr_Hf(0) is from a calculated point that the curves leave out, where the carrier has partly spread. The extended curve passes above it, at 2.88 eV, since the spreading lowers that point and the extension can overshoot.", "In HSE06, DD-r²SCAN and HISS the carrier changes its orbital on the defect between the minima. The curves keep to one orbital, so barriers beyond that change are less sure.", "In HSE06, DD-r²SCAN, HISS and r²SCAN an atom moves by over 0.6 Å, so one straight vibration describes the change only roughly."]}, "run_times": ["HSE06 relaxation and search for lower electronic states in our DFT code, 3 runs (144 atoms): 30 to 77 s each on one H100.", "HSE06 in our DFT code: both charges' relaxations, the points of both curves, and the searches for lower electronic states (144 atoms): 318 s on one H100.", "HSE06 relaxation of the perfect supercell, and band edges in the primitive cell, in our DFT code (144 atoms): 19 s on one H200.", "HSE06 electron–phonon couplings with the band edges in our DFT code (144 atoms): 71 s on one H100.", "DD-r²SCAN in our DFT code: both charges' relaxations, the points of both curves, and the searches for lower electronic states (144 atoms): 396 s on one H100.", "DD-r²SCAN relaxation of the perfect supercell, and band edges in the primitive cell, in our DFT code (144 atoms): 17 s on one H200.", "HISS in our DFT code: both charges' relaxations, the points of both curves, and the searches for lower electronic states (144 atoms): 575 s on one H100.", "HISS relaxation of the perfect supercell, and band edges in the primitive cell, in our DFT code (144 atoms): 49 s on one H200.", "r²SCAN in our DFT code: both charges' relaxations, the points of both curves, and the searches for lower electronic states (144 atoms): 1,622 s on 32 vCPUs (AMD EPYC 9755).", "r²SCAN relaxation of the perfect supercell, and band edges in the primitive cell, in our DFT code (144 atoms): 20 s on 32 vCPUs (AMD EPYC)."]}